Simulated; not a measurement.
{"formula": "Sr2MgAu3Sn4", "space_group": "P-4m2", "property": "Mössbauer parameters", "of": {"nucleus": "197Au"}, "method": {"name": "r²SCAN", "program": "dft", "known_error": "Those of linear gold(I) were 11 to 38% too small, and those of square-planar gold(III) up to 1.9 mm/s off, most of all where the measured one is near zero."}, "notes": ["Spin–orbit coupling is left out, which can move the gradients at and beside Au and Sn. In our tests it moved some heavy elements' by next to nothing, and Bi's in Bi₂Se₃ by over half.", "The line was fitted to shifts from −1.47 to +2.45 mm/s, so one outside that range may be further off.", "The remaining notes are on the crystal's structure and ground state.", "r²SCAN puts grey tin, the reference for Sn, about 0.1 eV per atom too far below white tin, the metal (against the real difference in Mehl et al., arXiv:2010.07168). So a metal's formation energy can be about 0.1 eV too high for each Sn atom, as our fit to measured intermetallics also finds, with a wide scatter. That changes its energy above the hull only where elemental Sn is a competing phase."], "values": {"sites": {"Au1": {"isomer_shift_mm_per_s": null, "quadrupole_splitting_mm_per_s": -0.53, "Vzz_1e21_V_per_m2": -5.01, "asymmetry": 0, "Vzz_axis": "along c"}, "Au2": {"isomer_shift_mm_per_s": null, "quadrupole_splitting_mm_per_s": -1.31, "Vzz_1e21_V_per_m2": -12.4, "asymmetry": 0.02, "Vzz_axis": "along c (towards a neighbouring Sn)"}}}, "structure": {"cell": {"a": 4.579, "c": 12.072}, "sites": [["Sr", "2g", 0, 0.5, 0.2518], ["Mg", "1a", 0, 0, 0], ["Au", "1b", 0.5, 0.5, 0], ["Au", "2g", 0, 0.5, 0.6381], ["Sn", "1c", 0.5, 0.5, 0.5], ["Sn", "1d", 0, 0, 0.5], ["Sn", "2g", 0, 0.5, 0.8605]], "relaxed_in": "r²SCAN", "starting_structure": "a calculated one from the Alexandria database"}, "ground_state": {"method": "r²SCAN", "program": "dft", "energy_above_hull_meV_per_atom": 42, "magnetic_order": "none"}, "notes_on_the_results": {"notes": ["The parameters are for atoms at rest. Velocities are for the γ ray of 77.3 keV. The splitting has the sign of eQVzz, for the ground level's tabulated quadrupole moment Q of +547 mb (Stone, IAEA, INDC(NDS)-0833, 2021). A site's number counts its element's sites in the structure's order.", "At Au1 the isomer shift comes out as +2.08 mm/s.", "At Au2 the isomer shift comes out as +3.28 mm/s.", "By Löwdin's projections in the DFT code, Au1's d orbitals hold 9.69 electrons, and dxy + dx²−y² − (dxz + dyz)/2 − dz² is +0.03, with z along the axis of Vzz; Au2's d orbitals hold 9.62 electrons, and dxy + dx²−y² − (dxz + dyz)/2 − dz² is +0.01, with z along the axis of Vzz. These counts move charge from anions to cations, so they compare only between sites with like neighbours, and to about 0.03 electron. A positive imbalance makes Vzz more positive, but uneven p orbitals, which aren't counted, often outweigh it.", "The isomer shift is against a source in Pt, from the density at the nucleus by a straight line that is fitted to the measured shifts of 12 sites. It misses those by nearly a fifth of their range, so the shift isn't given as a value."]}, "run_times": {"this_property": ["r²SCAN single point with electric field gradients (10 atoms, 1,568 k-points): 85 s on 4 vCPUs (Intel Xeon).", "r²SCAN single point with electric field gradients on a coarser k-mesh as a check (10 atoms, 726 k-points): 44 s on 4 vCPUs (Intel Xeon).", "r²SCAN single point (10 atoms, 384 k-points): 43 s on 4 vCPUs (AMD EPYC).", "Together these used 11 vCPU-minutes."]}}